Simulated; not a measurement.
{"material": "amorphous Si₁O₁.₇₁N₀.₁₉ on 4H-SiC", "family": "amorphous insulators on GaN and silicon carbide", "design": {"channel": "4H-SiC", "host": "Si", "guest": "Si", "share": 0.5, "nitrogen": 0.1}, "what": "one periodic stack of amorphous Si₁O₁.₇₁N₀.₁₉ and 4H-SiC(0001), with two interfaces", "formula": "C120H24N8O76Si158", "method": "Quenched from the melt with the learned potential PET-MAD, and partly relaxed in r²SCAN with the channel's inner planes held. The barriers use this stack's line-up, HSE06 edges for the channel, and dielectric-dependent PBE0 edges for the vibrating glass. The channel is two mirrored halves, whose backs are capped with hydrogen and face each other across a gap.", "check_against_measurements": {"summary": "Barriers for holes were compared with 18 photoemission values from three groups, mostly of simple oxides on GaN. A change of insulator within one group's values was 0.63 eV off, against 1.03 eV for predicting no change, but among the metal oxides alone it was hardly better than predicting no change. Barriers for electrons failed the same check (1.6 eV off, no better than no change), and oxynitrides, the interface's own dipole and the other properties are unchecked.", "properties": {"barrier for holes": {"bar": "missed, with an error in a change of 0.63 eV, where 0.5 was allowed and predicting no change gives 1.03", "least_change_taken_as_resolved": "0.65 eV"}}, "failed": {"barrier for electrons": "an error in a change of 1.63 eV, against a bar of 0.50 and 1.60 for predicting no change"}}, "known_limit": "Against 12 measured cases on GaN and SiC, ten of this method's conduction edges were within about 0.8 eV, as often high as low. MgO's was about 3 eV too low, and that of an oxide of Al and Ti 1.5 eV too high. So a change in the barrier for electrons between insulators was no better than predicting none.", "caveats": ["By our own rule, a cell is partly crystallised if its cations' strongest Bragg peak is over half a perfect crystal's. Glassy ones have 0.15 to 0.4 of it, and some lie between.", "The hybrid's gaps of these glasses can miss those of real films by about 2 eV either way. Silica's is 9.9 eV against a measured 8.9 (Afanas'ev and Stesmans, 2000), and MgO's barriers on GaN are 2.3 eV for holes and 0.1 for electrons, against a measured 1.2 and 2.8 (Supardan and colleagues, 2019)."], "against_photoemission": "This very pair wasn't compared. In the check's SiO₂ on 4H-SiC, the insulator's conduction edge over the channel's valence edge is 0.13 eV above one group's measured value, and the barrier for holes is 0.88 eV above one group's measured value. Nitrogen moves the valence edge, and this design may miss by another amount.", "quench_ps": 13.8, "partly_crystallised": false, "strongest_bragg_peak_of_the_cations": 0.272, "barriers_ev": {"electrons": 2.103, "holes": 3.306}, "r2scan_gap_at_one_k_point_ev": 0.061, "largest_force_left_ev_angstrom": 0.116, "structure_from_learned_potential": {"lattice_angstrom": [[9.228, 5.328, 0.0], [-9.228, 5.328, 0.0], [0.0, 0.0, 46.366]], "sites_fractional": [["Si", 0.0084, 0.5074, 0.5901], ["Si", 0.1755, 0.8442, 0.5917], ["Si", 0.0025, 0.0033, 0.5905], ["Si", 0.1669, 0.3313, 0.5903], ["Si", 0.3347, 0.6735, 0.5896], ["Si", 0.3386, 0.1679, 0.591], ["Si", 0.496, 0.5008, 0.5928], ["Si", 0.6709, 0.8354, 0.5908], ["Si", 0.5032, 0.0035, 0.5887], ["Si", 0.6774, 0.3388, 0.5914], ["Si", 0.8372, 0.6662, 0.5921], ["Si", 0.8369, 0.1677, 0.5905], ["C", 0.1688, 0.6737, 0.5773], ["C", 0.3368, 0.0037, 0.5757], ["C", 0.1716, 0.168, 0.5771], ["C", 0.3322, 0.5023, 0.5781], ["C", 0.5041, 0.8355, 0.5772], ["C", 0.5059, 0.3377, 0.5795], ["C", 0.6683, 0.6653, 0.5792], ["C", 0.8358, 0.0017, 0.5768], ["C", 0.6721, 0.1706, 0.5777], ["C", 0.8405, 0.5042, 0.5773], ["C", 0.0027, 0.8353, 0.5793], ["C", 0.0028, 0.3379, 0.5778], ["Si", 0.1664, 0.6678, 0.5363], ["Si", 0.3332, 0.0005, 0.5359], ["Si", 0.1677, 0.1667, 0.5365], ["Si", 0.3332, 0.5002, 0.5368], ["Si", 0.5008, 0.8336, 0.5364], ["Si", 0.5011, 0.3342, 0.5374], ["Si", 0.6669, 0.6659, 0.5373], ["Si", 0.8335, 0.0001, 0.5364], ["Si", 0.6677, 0.1676, 0.5366], ["Si", 0.8347, 0.5007, 0.5364], ["Si", 0.0004, 0.8336, 0.5372], ["Si", 0.0003, 0.3344, 0.5365], ["C", 0.1667, 0.5, 0.5233], ["C", 0.3333, 0.8333, 0.5233], ["C", 0.1667, 1.0, 0.5233], ["C", 0.3333, 0.3333, 0.5233], ["C", 0.5, 0.6667, 0.5233], ["C", 0.5, 0.1667, 0.5233], ["C", 0.6667, 0.5, 0.5233], ["C", 0.8333, 0.8333, 0.5233], ["C", 0.6667, 1.0, 0.5233], ["C", 0.8333, 0.3333, 0.5233], ["C", 0.0, 0.6667, 0.5233], ["C", 0.0, 0.1667, 0.5233], ["Si", 0.1667, 0.5, 0.4824], ["Si", 0.3333, 0.8333, 0.4824], ["Si", 0.1667, 1.0, 0.4824], ["Si", 0.3333, 0.3333, 0.4824], ["Si", 0.5, 0.6667, 0.4824], ["Si", 0.5, 0.1667, 0.4824], ["Si", 0.6667, 0.5, 0.4824], ["Si", 0.8333, 0.8333, 0.4824], ["Si", 0.6667, 1.0, 0.4824], ["Si", 0.8333, 0.3333, 0.4824], ["Si", 0.0, 0.6667, 0.4824], ["Si", 0.0, 0.1667, 0.4824], ["C", 0.1667, 0.6667, 0.4688], ["C", 0.3333, 0.0, 0.4688], ["C", 0.1667, 0.1667, 0.4688], ["C", 0.3333, 0.5, 0.4688], ["C", 0.5, 0.8333, 0.4688], ["C", 0.5, 0.3333, 0.4688], ["C", 0.6667, 0.6667, 0.4688], ["C", 0.8333, 0.0, 0.4688], ["C", 0.6667, 0.1667, 0.4688], ["C", 0.8333, 0.5, 0.4688], ["C", 0.0, 0.8333, 0.4688], ["C", 0.0, 0.3333, 0.4688], ["Si", 0.1667, 0.6667, 0.4281], ["Si", 0.3333, 0.0, 0.4281], ["Si", 0.1667, 0.1667, 0.4281], ["Si", 0.3333, 0.5, 0.4281], ["Si", 0.5, 0.8333, 0.4281], ["Si", 0.5, 0.3333, 0.4281], ["Si", 0.6667, 0.6667, 0.4281], ["Si", 0.8333, 0.0, 0.4281], ["Si", 0.6667, 0.1667, 0.4281], ["Si", 0.8333, 0.5, 0.4281], ["Si", 0.0, 0.8333, 0.4281], ["Si", 0.0, 0.3333, 0.4281], ["C", 1.0, 0.5, 0.4147], ["C", 0.1667, 0.8333, 0.4147], ["C", 0.0, 0.0, 0.4147], ["C", 0.1667, 0.3333, 0.4147], ["C", 0.3333, 0.6667, 0.4147], ["C", 0.3333, 0.1667, 0.4147], ["C", 0.5, 0.5, 0.4147], ["C", 0.6667, 0.8333, 0.4147], ["C", 0.5, 1.0, 0.4147], ["C", 0.6667, 0.3333, 0.4147], ["C", 0.8333, 0.6667, 0.4147], ["C", 0.8333, 0.1667, 0.4147], ["Si", 1.0, 0.5, 0.3738], ["Si", 0.1667, 0.8333, 0.3738], ["Si", 0.0, 0.0, 0.3738], ["Si", 0.1667, 0.3333, 0.3738], ["Si", 0.3333, 0.6667, 0.3738], ["Si", 0.3333, 0.1667, 0.3738], ["Si", 0.5, 0.5, 0.3738], ["Si", 0.6667, 0.8333, 0.3738], ["Si", 0.5, 1.0, 0.3738], ["Si", 0.6667, 0.3333, 0.3738], ["Si", 0.8333, 0.6667, 0.3738], ["Si", 0.8333, 0.1667, 0.3738], ["C", 0.1667, 0.6667, 0.3602], ["C", 0.3333, 0.0, 0.3602], ["C", 0.1667, 0.1667, 0.3602], ["C", 0.3333, 0.5, 0.3602], ["C", 0.5, 0.8333, 0.3602], ["C", 0.5, 0.3333, 0.3602], ["C", 0.6667, 0.6667, 0.3602], ["C", 0.8333, 0.0, 0.3602], ["C", 0.6667, 0.1667, 0.3602], ["C", 0.8333, 0.5, 0.3602], ["C", 0.0, 0.8333, 0.3602], ["C", 0.0, 0.3333, 0.3602], ["H", 0.1667, 0.6667, 0.3371], ["H", 0.3333, 0.0, 0.3371], ["H", 0.1667, 0.1667, 0.3371], ["H", 0.3333, 0.5, 0.3371], ["H", 0.5, 0.8333, 0.3371], ["H", 0.5, 0.3333, 0.3371], ["H", 0.6667, 0.6667, 0.3371], ["H", 0.8333, 0.0, 0.3371], ["H", 0.6667, 0.1667, 0.3371], ["H", 0.8333, 0.5, 0.3371], ["H", 0.0, 0.8333, 0.3371], ["H", 0.0, 0.3333, 0.3371], ["Si", 0.9989, 0.5021, 0.0012], ["Si", 0.1605, 0.8298, 0.0002], ["Si", 0.9987, 0.0025, 0.9998], ["Si", 0.1666, 0.3376, 0.0014], ["Si", 0.3275, 0.6692, 0.9993], ["Si", 0.3315, 0.1684, 0.0076], ["Si", 0.4971, 0.5025, 0.0021], ["Si", 0.6665, 0.8372, 0.9997], ["Si", 0.4966, 0.004, 0.9969], ["Si", 0.666, 0.3356, 1.0], ["Si", 0.8255, 0.6636, 0.9992], ["Si", 0.8379, 0.169, 0.9989], ["C", 0.1646, 0.6684, 0.0148], ["C", 0.3302, 0.9993, 0.0123], ["C", 0.1648, 0.1684, 0.0143], ["C", 0.3316, 0.5043, 0.0131], ["C", 0.4971, 0.8371, 0.0112], ["C", 0.4995, 0.3345, 0.0145], ["C", 0.6645, 0.6695, 0.0138], ["C", 0.8334, 0.0023, 0.0134], ["C", 0.6664, 0.1671, 0.0105], ["C", 0.831, 0.5008, 0.0135], ["C", 0.995, 0.833, 0.0116], ["C", 0.9988, 0.335, 0.0138], ["Si", 0.1663, 0.6667, 0.0549], ["Si", 0.3331, 0.999, 0.0548], ["Si", 0.1659, 0.1668, 0.0555], ["Si", 0.3328, 0.5015, 0.0545], ["Si", 0.4995, 0.8343, 0.0536], ["Si", 0.5005, 0.3339, 0.0556], ["Si", 0.6668, 0.6678, 0.0546], ["Si", 0.8332, 0.0003, 0.0543], ["Si", 0.6671, 0.1664, 0.0535], ["Si", 0.8331, 0.5003, 0.0544], ["Si", 0.9983, 0.8326, 0.0539], ["Si", 0.9994, 0.3336, 0.0546], ["C", 0.1667, 0.5, 0.0678], ["C", 0.3333, 0.8333, 0.0678], ["C", 0.1667, 1.0, 0.0678], ["C", 0.3333, 0.3333, 0.0678], ["C", 0.5, 0.6667, 0.0678], ["C", 0.5, 0.1667, 0.0678], ["C", 0.6667, 0.5, 0.0678], ["C", 0.8333, 0.8333, 0.0678], ["C", 0.6667, 1.0, 0.0678], ["C", 0.8333, 0.3333, 0.0678], ["C", 0.0, 0.6667, 0.0678], ["C", 0.0, 0.1667, 0.0678], ["Si", 0.1667, 0.5, 0.1086], ["Si", 0.3333, 0.8333, 0.1086], ["Si", 0.1667, 1.0, 0.1086], ["Si", 0.3333, 0.3333, 0.1086], ["Si", 0.5, 0.6667, 0.1086], ["Si", 0.5, 0.1667, 0.1086], ["Si", 0.6667, 0.5, 0.1086], ["Si", 0.8333, 0.8333, 0.1086], ["Si", 0.6667, 1.0, 0.1086], ["Si", 0.8333, 0.3333, 0.1086], ["Si", 0.0, 0.6667, 0.1086], ["Si", 0.0, 0.1667, 0.1086], ["C", 0.1667, 0.6667, 0.1222], ["C", 0.3333, 0.0, 0.1222], ["C", 0.1667, 0.1667, 0.1222], ["C", 0.3333, 0.5, 0.1222], ["C", 0.5, 0.8333, 0.1222], ["C", 0.5, 0.3333, 0.1222], ["C", 0.6667, 0.6667, 0.1222], ["C", 0.8333, 0.0, 0.1222], ["C", 0.6667, 0.1667, 0.1222], ["C", 0.8333, 0.5, 0.1222], ["C", 0.0, 0.8333, 0.1222], ["C", 0.0, 0.3333, 0.1222], ["Si", 0.1667, 0.6667, 0.1629], ["Si", 0.3333, 0.0, 0.1629], ["Si", 0.1667, 0.1667, 0.1629], ["Si", 0.3333, 0.5, 0.1629], ["Si", 0.5, 0.8333, 0.1629], ["Si", 0.5, 0.3333, 0.1629], ["Si", 0.6667, 0.6667, 0.1629], ["Si", 0.8333, 0.0, 0.1629], ["Si", 0.6667, 0.1667, 0.1629], ["Si", 0.8333, 0.5, 0.1629], ["Si", 0.0, 0.8333, 0.1629], ["Si", 0.0, 0.3333, 0.1629], ["C", 1.0, 0.5, 0.1764], ["C", 0.1667, 0.8333, 0.1764], ["C", 0.0, 0.0, 0.1764], ["C", 0.1667, 0.3333, 0.1764], ["C", 0.3333, 0.6667, 0.1764], ["C", 0.3333, 0.1667, 0.1764], ["C", 0.5, 0.5, 0.1764], ["C", 0.6667, 0.8333, 0.1764], ["C", 0.5, 1.0, 0.1764], ["C", 0.6667, 0.3333, 0.1764], ["C", 0.8333, 0.6667, 0.1764], ["C", 0.8333, 0.1667, 0.1764], ["Si", 1.0, 0.5, 0.2172], ["Si", 0.1667, 0.8333, 0.2172], ["Si", 0.0, 0.0, 0.2172], ["Si", 0.1667, 0.3333, 0.2172], ["Si", 0.3333, 0.6667, 0.2172], ["Si", 0.3333, 0.1667, 0.2172], ["Si", 0.5, 0.5, 0.2172], ["Si", 0.6667, 0.8333, 0.2172], ["Si", 0.5, 1.0, 0.2172], ["Si", 0.6667, 0.3333, 0.2172], ["Si", 0.8333, 0.6667, 0.2172], ["Si", 0.8333, 0.1667, 0.2172], ["C", 0.1667, 0.6667, 0.2308], ["C", 0.3333, 0.0, 0.2308], ["C", 0.1667, 0.1667, 0.2308], ["C", 0.3333, 0.5, 0.2308], ["C", 0.5, 0.8333, 0.2308], ["C", 0.5, 0.3333, 0.2308], ["C", 0.6667, 0.6667, 0.2308], ["C", 0.8333, 0.0, 0.2308], ["C", 0.6667, 0.1667, 0.2308], ["C", 0.8333, 0.5, 0.2308], ["C", 0.0, 0.8333, 0.2308], ["C", 0.0, 0.3333, 0.2308], ["H", 0.1667, 0.6667, 0.2539], ["H", 0.3333, 0.0, 0.2539], ["H", 0.1667, 0.1667, 0.2539], ["H", 0.3333, 0.5, 0.2539], ["H", 0.5, 0.8333, 0.2539], ["H", 0.5, 0.3333, 0.2539], ["H", 0.6667, 0.6667, 0.2539], ["H", 0.8333, 0.0, 0.2539], ["H", 0.6667, 0.1667, 0.2539], ["H", 0.8333, 0.5, 0.2539], ["H", 0.0, 0.8333, 0.2539], ["H", 0.0, 0.3333, 0.2539], ["O", 0.5907, 0.9431, 0.9199], ["O", 0.0787, 0.5596, 0.7164], ["O", 0.6019, 0.7926, 0.7412], ["Si", 0.5948, 0.2238, 0.8168], ["Si", 0.845, 0.4838, 0.8208], ["Si", 0.3187, 0.918, 0.8737], ["O", 0.0107, 0.6863, 0.758], ["N", 0.8109, 0.4038, 0.7354], ["Si", 0.4364, 0.3637, 0.7114], ["O", 0.022, 0.5333, 0.6317], ["O", 0.766, 0.5644, 0.8358], ["O", 0.6512, 0.1097, 0.8163], ["Si", 0.6608, 0.9639, 0.7352], ["Si", 0.1291, 0.0683, 0.8528], ["N", 0.1353, 0.0805, 0.8159], ["O", 0.3005, 0.6688, 0.9637], ["O", 0.6988, 0.2159, 0.6857], ["Si", 0.1753, 0.712, 0.8241], ["O", 0.0626, 0.4808, 0.7695], ["O", 0.4879, 0.9915, 0.8641], ["O", 0.7824, 0.2016, 0.878], ["O", 0.2612, 0.0182, 0.8519], ["O", 0.5342, 0.6684, 0.6695], ["N", 0.7059, 0.748, 0.865], ["Si", 0.4052, 0.5113, 0.6591], ["O", 0.9922, 0.1548, 0.6734], ["O", 0.132, 0.6592, 0.9177], ["Si", 0.0195, 0.1794, 0.9516], ["Si", 0.0487, 0.1561, 0.7957], ["Si", 0.2351, 0.6948, 0.7112], ["O", 0.7208, 0.36, 0.6262], ["O", 0.0, 0.0203, 0.6257], ["O", 0.2973, 0.232, 0.7278], ["Si", 0.6442, 0.4902, 0.9524], ["O", 0.1573, 0.3209, 0.9662], ["O", 0.87, 0.1731, 0.9633], ["Si", 0.2004, 0.6164, 0.6499], ["Si", 0.5662, 0.0518, 0.6855], ["Si", 0.4513, 0.6791, 0.803], ["N", 0.3683, 0.5874, 0.7715], ["O", 0.6547, 0.3519, 0.9647], ["O", 0.0132, 0.0328, 0.9646], ["Si", 0.1967, 0.4943, 0.7878], ["O", 0.2039, 0.2158, 0.8705], ["Si", 0.1667, 0.3074, 0.8933], ["O", 0.3239, 0.4267, 0.9052], ["O", 0.8068, 0.8769, 0.9151], ["O", 0.0424, 0.0071, 0.7119], ["O", 0.7927, 0.6353, 0.9637], ["O", 0.5437, 0.6012, 0.8143], ["N", 0.5619, 0.589, 0.8716], ["O", 0.6081, 0.9469, 0.6678], ["O", 0.6964, 0.0496, 0.7651], ["Si", 0.3588, 0.0145, 0.6396], ["O", 0.1412, 0.302, 0.6251], ["O", 0.566, 0.3335, 0.7065], ["O", 0.5776, 0.8486, 0.8042], ["Si", 0.1493, 0.094, 0.7385], ["O", 0.0757, 0.3656, 0.8752], ["O", 0.3835, 0.3818, 0.6796], ["O", 0.8925, 0.3733, 0.8352], ["O", 0.6753, 0.8337, 0.6255], ["Si", 0.9131, 0.0152, 0.6951], ["Si", 0.045, 0.6634, 0.8894], ["O", 0.3183, 0.6913, 0.6242], ["Si", 0.647, 0.6121, 0.8405], ["Si", 0.9988, 0.1623, 0.6391], ["Si", 0.9746, 0.5224, 0.7447], ["Si", 0.8429, 0.5041, 0.6434], ["O", 0.2665, 0.8153, 0.7365], ["O", 0.5422, 0.9882, 0.7181], ["O", 0.3449, 0.1504, 0.6265], ["O", 0.9767, 0.9578, 0.8669], ["O", 0.8081, 0.873, 0.6759], ["O", 0.8764, 0.0708, 0.8057], ["Si", 0.1516, 0.6634, 0.9519], ["Si", 0.7048, 0.0165, 0.7983], ["O", 0.4632, 0.4916, 0.6274], ["O", 0.5668, 0.168, 0.9088], ["O", 0.7103, 0.3708, 0.8001], ["O", 0.4929, 0.0108, 0.6234], ["O", 0.4779, 0.0175, 0.9613], ["O", 0.9278, 0.4963, 0.883], ["Si", 0.2655, 0.029, 0.8119], ["O", 0.1565, 0.8091, 0.9649], ["O", 0.0052, 0.6184, 0.8149], ["O", 0.0541, 0.2006, 0.9177], ["O", 0.676, 0.8488, 0.9647], ["O", 0.5939, 0.2593, 0.8516], ["O", 0.2065, 0.8715, 0.6272], ["O", 0.3578, 0.6503, 0.7142], ["O", 0.5051, 0.4915, 0.9672], ["Si", 0.653, 0.8391, 0.9303], ["O", 0.8455, 0.6432, 0.6276], ["O", 0.4945, 0.513, 0.7292], ["O", 0.8225, 0.4898, 0.6771], ["O", 0.527, 0.6783, 0.9226], ["O", 0.0142, 0.5188, 0.9658], ["Si", 0.4906, 0.0144, 0.9266], ["O", 0.2465, 0.5026, 0.6612], ["Si", 0.4986, 0.537, 0.905], ["Si", 0.7323, 0.3642, 0.704], ["Si", 0.6553, 0.8298, 0.6601], ["O", 0.1386, 0.331, 0.8011], ["O", 0.1859, 0.9877, 0.7575], ["Si", 0.1685, 0.8285, 0.7624], ["O", 0.8584, 0.1672, 0.6257], ["O", 0.9488, 0.7415, 0.8949], ["O", 0.6012, 0.4765, 0.9189], ["O", 0.4291, 0.1571, 0.8049], ["O", 0.2221, 0.7256, 0.6761], ["O", 0.0616, 0.1367, 0.7614], ["O", 0.4119, 0.0339, 0.6728], ["Si", 0.8569, 0.823, 0.8866], ["Si", 0.6127, 0.1575, 0.8756], ["N", 0.2274, 0.8611, 0.8001], ["Si", 0.9223, 0.3551, 0.8685], ["Si", 0.4553, 0.6339, 0.739], ["O", 0.8128, 0.0362, 0.718], ["N", 0.1819, 0.752, 0.8621], ["O", 0.3306, 0.9335, 0.9089], ["N", 0.2719, 0.6262, 0.8161]]}, "structure_after_r2scan": {"lattice_angstrom": [[9.228, 5.328, 0.0], [-9.228, 5.328, 0.0], [0.0, 0.0, 46.366]], "sites_fractional": [["Si", 0.0068, 0.5037, 0.5895], ["Si", 0.1743, 0.8407, 0.5916], ["Si", 0.001, 0.0001, 0.5906], ["Si", 0.165, 0.3278, 0.5905], ["Si", 0.3335, 0.6704, 0.5899], ["Si", 0.3374, 0.1649, 0.5913], ["Si", 0.4942, 0.4969, 0.5927], ["Si", 0.6692, 0.8318, 0.5908], ["Si", 0.5026, 0.0011, 0.5888], ["Si", 0.6759, 0.3356, 0.5913], ["Si", 0.836, 0.663, 0.5924], ["Si", 0.835, 0.1643, 0.5906], ["C", 0.1681, 0.671, 0.5774], ["C", 0.3361, 0.0012, 0.5758], ["C", 0.1708, 0.1654, 0.5773], ["C", 0.3308, 0.4996, 0.5782], ["C", 0.5029, 0.8331, 0.5774], ["C", 0.5046, 0.3347, 0.5794], ["C", 0.6671, 0.6623, 0.5793], ["C", 0.8342, 0.9985, 0.5768], ["C", 0.6709, 0.1679, 0.5776], ["C", 0.8393, 0.5016, 0.5771], ["C", 0.0016, 0.8325, 0.5794], ["C", 0.0013, 0.3346, 0.5777], ["Si", 0.1663, 0.6674, 0.5364], ["Si", 0.3331, 0.0001, 0.536], ["Si", 0.1677, 0.1662, 0.5366], ["Si", 0.3327, 0.4997, 0.5369], ["Si", 0.5005, 0.833, 0.5365], ["Si", 0.5008, 0.3335, 0.5374], ["Si", 0.6667, 0.6653, 0.5374], ["Si", 0.8331, 0.9995, 0.5365], ["Si", 0.6676, 0.167, 0.5366], ["Si", 0.8346, 0.5003, 0.5364], ["Si", 0.0002, 0.8331, 0.5373], ["Si", 0.9999, 0.3339, 0.5365], ["C", 0.1667, 0.5, 0.5233], ["C", 0.3333, 0.8333, 0.5233], ["C", 0.1667, 1.0, 0.5233], ["C", 0.3333, 0.3333, 0.5233], ["C", 0.5, 0.6667, 0.5233], ["C", 0.5, 0.1667, 0.5233], ["C", 0.6667, 0.5, 0.5233], ["C", 0.8333, 0.8333, 0.5233], ["C", 0.6667, 1.0, 0.5233], ["C", 0.8333, 0.3333, 0.5233], ["C", 0.0, 0.6667, 0.5233], ["C", 0.0, 0.1667, 0.5233], ["Si", 0.1667, 0.5, 0.4824], ["Si", 0.3333, 0.8333, 0.4824], ["Si", 0.1667, 1.0, 0.4824], ["Si", 0.3333, 0.3333, 0.4824], ["Si", 0.5, 0.6667, 0.4824], ["Si", 0.5, 0.1667, 0.4824], ["Si", 0.6667, 0.5, 0.4824], ["Si", 0.8333, 0.8333, 0.4824], ["Si", 0.6667, 1.0, 0.4824], ["Si", 0.8333, 0.3333, 0.4824], ["Si", 0.0, 0.6667, 0.4824], ["Si", 0.0, 0.1667, 0.4824], ["C", 0.1667, 0.6667, 0.4688], ["C", 0.3333, 0.0, 0.4688], ["C", 0.1667, 0.1667, 0.4688], ["C", 0.3333, 0.5, 0.4688], ["C", 0.5, 0.8333, 0.4688], ["C", 0.5, 0.3333, 0.4688], ["C", 0.6667, 0.6667, 0.4688], ["C", 0.8333, 0.0, 0.4688], ["C", 0.6667, 0.1667, 0.4688], ["C", 0.8333, 0.5, 0.4688], ["C", 0.0, 0.8333, 0.4688], ["C", 0.0, 0.3333, 0.4688], ["Si", 0.1667, 0.6667, 0.4281], ["Si", 0.3333, 0.0, 0.4281], ["Si", 0.1667, 0.1667, 0.4281], ["Si", 0.3333, 0.5, 0.4281], ["Si", 0.5, 0.8333, 0.4281], ["Si", 0.5, 0.3333, 0.4281], ["Si", 0.6667, 0.6667, 0.4281], ["Si", 0.8333, 0.0, 0.4281], ["Si", 0.6667, 0.1667, 0.4281], ["Si", 0.8333, 0.5, 0.4281], ["Si", 0.0, 0.8333, 0.4281], ["Si", 0.0, 0.3333, 0.4281], ["C", 1.0, 0.5, 0.4147], ["C", 0.1667, 0.8333, 0.4147], ["C", 0.0, 0.0, 0.4147], ["C", 0.1667, 0.3333, 0.4147], ["C", 0.3333, 0.6667, 0.4147], ["C", 0.3333, 0.1667, 0.4147], ["C", 0.5, 0.5, 0.4147], ["C", 0.6667, 0.8333, 0.4147], ["C", 0.5, 1.0, 0.4147], ["C", 0.6667, 0.3333, 0.4147], ["C", 0.8333, 0.6667, 0.4147], ["C", 0.8333, 0.1667, 0.4147], ["Si", 1.0, 0.5, 0.3738], ["Si", 0.1667, 0.8333, 0.3738], ["Si", 0.0, 0.0, 0.3738], ["Si", 0.1667, 0.3333, 0.3738], ["Si", 0.3333, 0.6667, 0.3738], ["Si", 0.3333, 0.1667, 0.3738], ["Si", 0.5, 0.5, 0.3738], ["Si", 0.6667, 0.8333, 0.3738], ["Si", 0.5, 1.0, 0.3738], ["Si", 0.6667, 0.3333, 0.3738], ["Si", 0.8333, 0.6667, 0.3738], ["Si", 0.8333, 0.1667, 0.3738], ["C", 0.1667, 0.6667, 0.3602], ["C", 0.3333, 0.0, 0.3602], ["C", 0.1667, 0.1667, 0.3602], ["C", 0.3333, 0.5, 0.3602], ["C", 0.5, 0.8333, 0.3602], ["C", 0.5, 0.3333, 0.3602], ["C", 0.6667, 0.6667, 0.3602], ["C", 0.8333, 0.0, 0.3602], ["C", 0.6667, 0.1667, 0.3602], ["C", 0.8333, 0.5, 0.3602], ["C", 0.0, 0.8333, 0.3602], ["C", 0.0, 0.3333, 0.3602], ["H", 0.1667, 0.6667, 0.3371], ["H", 0.3333, 0.0, 0.3371], ["H", 0.1667, 0.1667, 0.3371], ["H", 0.3333, 0.5, 0.3371], ["H", 0.5, 0.8333, 0.3371], ["H", 0.5, 0.3333, 0.3371], ["H", 0.6667, 0.6667, 0.3371], ["H", 0.8333, 0.0, 0.3371], ["H", 0.6667, 0.1667, 0.3371], ["H", 0.8333, 0.5, 0.3371], ["H", 0.0, 0.8333, 0.3371], ["H", 0.0, 0.3333, 0.3371], ["Si", 0.9977, 0.4995, 0.0016], ["Si", 0.1636, 0.8309, 0.0002], ["Si", 0.0005, 0.0032, 0.0002], ["Si", 0.1651, 0.332, 0.0015], ["Si", 0.327, 0.6659, 0.9996], ["Si", 0.3306, 0.1678, 0.9975], ["Si", 0.4974, 0.4977, 0.0021], ["Si", 0.6655, 0.8338, 0.9998], ["Si", 0.4931, 0.0005, 0.9977], ["Si", 0.6627, 0.3338, 0.0002], ["Si", 0.8263, 0.6623, 0.9994], ["Si", 0.8361, 0.1669, 0.999], ["C", 0.1641, 0.6662, 0.0149], ["C", 0.3299, 0.9976, 0.0128], ["C", 0.1641, 0.1666, 0.0147], ["C", 0.3312, 0.5012, 0.013], ["C", 0.4969, 0.8341, 0.0114], ["C", 0.4992, 0.3331, 0.0148], ["C", 0.6645, 0.6681, 0.0139], ["C", 0.8313, 0.9995, 0.0134], ["C", 0.6652, 0.1653, 0.0107], ["C", 0.8309, 0.4992, 0.0137], ["C", 0.9957, 0.8319, 0.0117], ["C", 0.9977, 0.3332, 0.014], ["Si", 0.1667, 0.6669, 0.0548], ["Si", 0.3329, 0.0001, 0.0535], ["Si", 0.1672, 0.1665, 0.0544], ["Si", 0.3328, 0.5001, 0.0543], ["Si", 0.4989, 0.8337, 0.0535], ["Si", 0.499, 0.3321, 0.0544], ["Si", 0.6668, 0.667, 0.0544], ["Si", 0.8333, 0.0002, 0.0541], ["Si", 0.6662, 0.1661, 0.0534], ["Si", 0.8325, 0.4999, 0.0543], ["Si", 0.999, 0.8331, 0.0537], ["Si", 0.9993, 0.3327, 0.0545], ["C", 0.1667, 0.5, 0.0678], ["C", 0.3333, 0.8333, 0.0678], ["C", 0.1667, 1.0, 0.0678], ["C", 0.3333, 0.3333, 0.0678], ["C", 0.5, 0.6667, 0.0678], ["C", 0.5, 0.1667, 0.0678], ["C", 0.6667, 0.5, 0.0678], ["C", 0.8333, 0.8333, 0.0678], ["C", 0.6667, 1.0, 0.0678], ["C", 0.8333, 0.3333, 0.0678], ["C", 0.0, 0.6667, 0.0678], ["C", 0.0, 0.1667, 0.0678], ["Si", 0.1667, 0.5, 0.1086], ["Si", 0.3333, 0.8333, 0.1086], ["Si", 0.1667, 1.0, 0.1086], ["Si", 0.3333, 0.3333, 0.1086], ["Si", 0.5, 0.6667, 0.1086], ["Si", 0.5, 0.1667, 0.1086], ["Si", 0.6667, 0.5, 0.1086], ["Si", 0.8333, 0.8333, 0.1086], ["Si", 0.6667, 1.0, 0.1086], ["Si", 0.8333, 0.3333, 0.1086], ["Si", 0.0, 0.6667, 0.1086], ["Si", 0.0, 0.1667, 0.1086], ["C", 0.1667, 0.6667, 0.1222], ["C", 0.3333, 0.0, 0.1222], ["C", 0.1667, 0.1667, 0.1222], ["C", 0.3333, 0.5, 0.1222], ["C", 0.5, 0.8333, 0.1222], ["C", 0.5, 0.3333, 0.1222], ["C", 0.6667, 0.6667, 0.1222], ["C", 0.8333, 0.0, 0.1222], ["C", 0.6667, 0.1667, 0.1222], ["C", 0.8333, 0.5, 0.1222], ["C", 0.0, 0.8333, 0.1222], ["C", 0.0, 0.3333, 0.1222], ["Si", 0.1667, 0.6667, 0.1629], ["Si", 0.3333, 0.0, 0.1629], ["Si", 0.1667, 0.1667, 0.1629], ["Si", 0.3333, 0.5, 0.1629], ["Si", 0.5, 0.8333, 0.1629], ["Si", 0.5, 0.3333, 0.1629], ["Si", 0.6667, 0.6667, 0.1629], ["Si", 0.8333, 0.0, 0.1629], ["Si", 0.6667, 0.1667, 0.1629], ["Si", 0.8333, 0.5, 0.1629], ["Si", 0.0, 0.8333, 0.1629], ["Si", 0.0, 0.3333, 0.1629], ["C", 1.0, 0.5, 0.1764], ["C", 0.1667, 0.8333, 0.1764], ["C", 0.0, 0.0, 0.1764], ["C", 0.1667, 0.3333, 0.1764], ["C", 0.3333, 0.6667, 0.1764], ["C", 0.3333, 0.1667, 0.1764], ["C", 0.5, 0.5, 0.1764], ["C", 0.6667, 0.8333, 0.1764], ["C", 0.5, 1.0, 0.1764], ["C", 0.6667, 0.3333, 0.1764], ["C", 0.8333, 0.6667, 0.1764], ["C", 0.8333, 0.1667, 0.1764], ["Si", 1.0, 0.5, 0.2172], ["Si", 0.1667, 0.8333, 0.2172], ["Si", 0.0, 0.0, 0.2172], ["Si", 0.1667, 0.3333, 0.2172], ["Si", 0.3333, 0.6667, 0.2172], ["Si", 0.3333, 0.1667, 0.2172], ["Si", 0.5, 0.5, 0.2172], ["Si", 0.6667, 0.8333, 0.2172], ["Si", 0.5, 1.0, 0.2172], ["Si", 0.6667, 0.3333, 0.2172], ["Si", 0.8333, 0.6667, 0.2172], ["Si", 0.8333, 0.1667, 0.2172], ["C", 0.1667, 0.6667, 0.2308], ["C", 0.3333, 0.0, 0.2308], ["C", 0.1667, 0.1667, 0.2308], ["C", 0.3333, 0.5, 0.2308], ["C", 0.5, 0.8333, 0.2308], ["C", 0.5, 0.3333, 0.2308], ["C", 0.6667, 0.6667, 0.2308], ["C", 0.8333, 0.0, 0.2308], ["C", 0.6667, 0.1667, 0.2308], ["C", 0.8333, 0.5, 0.2308], ["C", 0.0, 0.8333, 0.2308], ["C", 0.0, 0.3333, 0.2308], ["H", 0.1667, 0.6667, 0.2539], ["H", 0.3333, 0.0, 0.2539], ["H", 0.1667, 0.1667, 0.2539], ["H", 0.3333, 0.5, 0.2539], ["H", 0.5, 0.8333, 0.2539], ["H", 0.5, 0.3333, 0.2539], ["H", 0.6667, 0.6667, 0.2539], ["H", 0.8333, 0.0, 0.2539], ["H", 0.6667, 0.1667, 0.2539], ["H", 0.8333, 0.5, 0.2539], ["H", 0.0, 0.8333, 0.2539], ["H", 0.0, 0.3333, 0.2539], ["O", 0.5926, 0.9367, 0.9196], ["O", 0.0749, 0.5346, 0.7173], ["O", 0.5944, 0.7738, 0.7409], ["Si", 0.5934, 0.2025, 0.8168], ["Si", 0.8385, 0.4631, 0.8215], ["Si", 0.3179, 0.8996, 0.8744], ["O", 0.0056, 0.6644, 0.7583], ["N", 0.8046, 0.3861, 0.7349], ["Si", 0.4314, 0.3466, 0.7108], ["O", 0.0206, 0.5272, 0.6322], ["O", 0.7523, 0.5371, 0.8361], ["O", 0.6507, 0.089, 0.8167], ["Si", 0.6536, 0.9454, 0.7351], ["Si", 0.127, 0.0514, 0.8533], ["N", 0.1351, 0.0646, 0.8162], ["O", 0.299, 0.6645, 0.964], ["O", 0.6939, 0.1998, 0.6854], ["Si", 0.1686, 0.693, 0.8247], ["O", 0.0514, 0.4562, 0.7705], ["O", 0.4858, 0.9735, 0.8643], ["O", 0.7801, 0.1851, 0.8784], ["O", 0.2585, 0.0001, 0.8522], ["O", 0.5331, 0.6548, 0.6696], ["N", 0.7042, 0.7305, 0.8643], ["Si", 0.4014, 0.4993, 0.659], ["O", 0.9859, 0.1447, 0.6735], ["O", 0.1302, 0.6482, 0.9181], ["Si", 0.0175, 0.1748, 0.9522], ["Si", 0.0469, 0.1373, 0.7957], ["Si", 0.2283, 0.6731, 0.7116], ["O", 0.7198, 0.3547, 0.626], ["O", 0.9974, 0.0155, 0.6257], ["O", 0.2956, 0.2104, 0.7269], ["Si", 0.6458, 0.4874, 0.9527], ["O", 0.1533, 0.3188, 0.9661], ["O", 0.8682, 0.1701, 0.9634], ["Si", 0.1969, 0.6067, 0.6499], ["Si", 0.5594, 0.0369, 0.6856], ["Si", 0.4441, 0.6582, 0.8033], ["N", 0.361, 0.5689, 0.7715], ["O", 0.6576, 0.3502, 0.9647], ["O", 0.0083, 0.0276, 0.9648], ["Si", 0.1892, 0.4742, 0.7881], ["O", 0.2012, 0.1968, 0.8715], ["Si", 0.1643, 0.2919, 0.8937], ["O", 0.3217, 0.4111, 0.9054], ["O", 0.7997, 0.8582, 0.9147], ["O", 0.0367, 0.9929, 0.7113], ["O", 0.7938, 0.6327, 0.9639], ["O", 0.5341, 0.5771, 0.8141], ["N", 0.5521, 0.5775, 0.8713], ["O", 0.5988, 0.9297, 0.6682], ["O", 0.6888, 0.0277, 0.7654], ["Si", 0.3564, 0.0086, 0.6396], ["O", 0.1363, 0.2964, 0.6253], ["O", 0.5629, 0.3208, 0.705], ["O", 0.5738, 0.8267, 0.8046], ["Si", 0.1459, 0.075, 0.738], ["O", 0.0743, 0.349, 0.8747], ["O", 0.3767, 0.3688, 0.6796], ["O", 0.8898, 0.3556, 0.8357], ["O", 0.6711, 0.8254, 0.6255], ["Si", 0.9082, 0.003, 0.6947], ["Si", 0.0423, 0.648, 0.8899], ["O", 0.3161, 0.6844, 0.6247], ["Si", 0.6373, 0.5903, 0.8407], ["Si", 0.9943, 0.156, 0.6391], ["Si", 0.9682, 0.5006, 0.7451], ["Si", 0.8421, 0.4972, 0.6433], ["O", 0.261, 0.7919, 0.7372], ["O", 0.5363, 0.9739, 0.7184], ["O", 0.3428, 0.1451, 0.6267], ["O", 0.9732, 0.9416, 0.8666], ["O", 0.8046, 0.8615, 0.6754], ["O", 0.8736, 0.048, 0.805], ["Si", 0.15, 0.6586, 0.9526], ["Si", 0.7013, 0.9945, 0.7985], ["O", 0.4585, 0.4805, 0.6273], ["O", 0.5632, 0.1563, 0.9084], ["O", 0.7088, 0.3492, 0.8], ["O", 0.4923, 0.0084, 0.6236], ["O", 0.4808, 0.0089, 0.9617], ["O", 0.926, 0.4803, 0.8834], ["Si", 0.2634, 0.0098, 0.8127], ["O", 0.1548, 0.8045, 0.9648], ["O", 0.9973, 0.6015, 0.8161], ["O", 0.0501, 0.1899, 0.918], ["O", 0.6723, 0.84, 0.9646], ["O", 0.5915, 0.2395, 0.8513], ["O", 0.2052, 0.8656, 0.6273], ["O", 0.3519, 0.6296, 0.7139], ["O", 0.5086, 0.4926, 0.967], ["Si", 0.6487, 0.8281, 0.9304], ["O", 0.844, 0.6368, 0.6279], ["O", 0.4872, 0.4925, 0.7296], ["O", 0.8206, 0.4769, 0.6769], ["O", 0.5188, 0.67, 0.9218], ["O", 0.012, 0.5149, 0.9661], ["Si", 0.4903, 0.0053, 0.9273], ["O", 0.2446, 0.494, 0.6612], ["Si", 0.4949, 0.5275, 0.9054], ["Si", 0.7288, 0.3496, 0.7033], ["Si", 0.6507, 0.8169, 0.6599], ["O", 0.1332, 0.3116, 0.8017], ["O", 0.1768, 0.9638, 0.7564], ["Si", 0.1627, 0.8075, 0.7628], ["O", 0.8545, 0.1618, 0.6259], ["O", 0.9461, 0.7265, 0.8947], ["O", 0.6056, 0.4769, 0.9189], ["O", 0.4272, 0.1339, 0.8049], ["O", 0.2136, 0.7094, 0.6771], ["O", 0.0639, 0.1219, 0.7614], ["O", 0.4057, 0.0207, 0.673], ["Si", 0.8531, 0.807, 0.8865], ["Si", 0.61, 0.1398, 0.8759], ["N", 0.2202, 0.8414, 0.8003], ["Si", 0.9202, 0.3386, 0.8691], ["Si", 0.4485, 0.6143, 0.7391], ["O", 0.8059, 0.0192, 0.718], ["N", 0.1798, 0.7348, 0.8626], ["O", 0.3301, 0.9209, 0.9092], ["N", 0.2646, 0.6068, 0.8161]]}, "definitions": "The barrier for holes is the channel's valence edge less the insulator's, and that for electrons is the insulator's conduction edge less the channel's. By our own rule, the glass's valence edge passes over one filled level for every 20 anions, which in oxides usually puts it 0.2 to 0.7 eV under the highest, and with nitrogen can put it further. Its conduction edge passes over up to as many empty levels that are spread over fewer than ten atoms.", "run_times": ["r²SCAN and HSE06 on the channel's crystal (8 atoms): 8 s on 16 vCPUs (Intel Xeon).", "melt, quench and vibrations of the glass with PET-MAD, 6 runs (119 atoms): 1,652 to 2,579 s each on 4 vCPUs (AMD EPYC).", "r²SCAN relaxation of the glass in the DFT code, 6 runs (119 atoms): 101 to 241 s each on 16 vCPUs (AMD EPYC, Intel Xeon).", "levels of the glass in the DFT code, once with HSE06 and twice with dielectric-dependent PBE0, 6 runs (119 atoms): 208 to 285 s each on 16 vCPUs (AMD EPYC).", "melt and quench of the insulator on the channel with PET-MAD, 10 runs (290 atoms): 1,496 to 2,733 s each on 16 vCPUs (AMD EPYC).", "r²SCAN relaxation of the stack in the DFT code, 10 runs (386 atoms): 144 to 553 s each on 16 vCPUs (AMD EPYC, Intel Xeon)."]}